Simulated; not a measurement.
{"series": "on amorphous SiO₂ with 4.1 OH per nm²: first MCl₃ binds at O–H and loses Cl as HCl; then the grafted group loses Cl as HCl to another O–H; and in this step the grafted group loses Cl as HCl to another O–H", "what_changes": "the central atom M", "about": "These values are gathered from the members' own records, and the series may have further members that aren't given here. A pair of members is compared in the methods that have both. The methods disagree on it if two put it in opposite orders, each by more than any stated margin, and it's otherwise too close to tell if one is within that margin. Signs are counted likewise. A percentage is null where the mean size is within the margin. Agreement between methods doesn't show that they're right.", "quantities": [{"quantity": "the barrier from the lowest earlier minimum on the surface to the saddle, in eV", "methods_and_checks": ["Plane-wave PAW DFT on slabs in the DFT code, with no zero-point terms. A learned potential proposed the structures, r²SCAN+rVV10 converged them, and any other method is a single point on those. This sort of step missed our check against measurements. Against 4 measured apparent activation energies, of silanes with silica's OH and of water with Al–CH₃, with zero-point terms added, r²SCAN+rVV10 was off by 0.27 eV on average (31% of their mean size), and too low in 2. On the same structures the error was 0.26 eV (30%) in HSE06-D3(BJ), 0.28 eV (33%) in rev-vdW-DF2, 0.48 eV (56%) in RPBE. Of 5 differences over 0.3 eV between those cases, r²SCAN+rVV10 had the right sign in 3, and was off by 0.45 eV (55%) on average. One reference was measured in supercritical CO₂, and one is our slope through two measured rates. No barrier of a metal precursor, or on a nitride, was checked. As a rough test of energies, one molecule's ligand exchanges in r²SCAN+rVV10 released this share of a whole cycle's measured heat, which includes the film's condensation: 72% for Al₂O₃. RPBE has no dispersion term, so can put a state that dispersion binds, as it does a large adsorbed molecule, far too high. The methods' agreement is therefore also counted without it. A value “on a cluster” is a hybrid's on the slab, corrected to the named method on a cluster that is cut from it, and so isn't independent of that hybrid's."], "members": [{"member": "Al", "note": "Its first exchange was kept to paired silanols, and so may be at another site than that exchange's own record has. It lies at whichever site of one amorphous patch its own search chose, so a difference from another member can be that of their sites.", "r²SCAN+rVV10": 1.04, "CCSD(T) on a cluster": 1.06, "HSE06-D3(BJ)": 1.05, "rev-vdW-DF2": 0.95, "RPBE": 0.98, "ωB97M-V": 1.06}, {"member": "B", "note": "Its own record lists a doubt. Its step draws two distant sites together, and its energies may be far lower at a closer pair. Its first exchange was kept to paired silanols, and so may be at another site than that exchange's own record has. It lies at whichever site of one amorphous patch its own search chose, so a difference from another member can be that of their sites.", "r²SCAN+rVV10": 1.84, "CCSD(T) on a cluster": 2.04, "HSE06-D3(BJ)": 1.92, "rev-vdW-DF2": 1.81, "RPBE": 1.97, "ωB97M-V": 1.96}], "agreement": {"margin": 0.03, "all methods but CCSD(T) on a cluster and RPBE": {"on_each_member's_sign": {"agree": 2, "disagree": 0}, "on_each_pair's_order": {"agree": 1, "disagree": 0}}, "all methods": {"on_each_member's_sign": {"agree": 2, "disagree": 0}, "on_each_pair's_order": {"agree": 1, "disagree": 0}}, "HSE06-D3(BJ) against r²SCAN+rVV10": {"on_each_member's_sign": {"agree": 2, "disagree": 0}, "on_each_pair's_order": {"agree": 1, "disagree": 0}, "mean_difference": 0.045, "mean_absolute_difference_as_percent_of_the_mean_size": 3.1, "mean_absolute_difference_in_changes_between_members_as_percent_of_their_mean_size": 8.7}, "rev-vdW-DF2 against r²SCAN+rVV10": {"on_each_member's_sign": {"agree": 2, "disagree": 0}, "on_each_pair's_order": {"agree": 1, "disagree": 0}, "mean_difference": -0.06, "mean_absolute_difference_as_percent_of_the_mean_size": 4.2, "mean_absolute_difference_in_changes_between_members_as_percent_of_their_mean_size": 7.5}, "ωB97M-V against r²SCAN+rVV10": {"on_each_member's_sign": {"agree": 2, "disagree": 0}, "on_each_pair's_order": {"agree": 1, "disagree": 0}, "mean_difference": 0.07, "mean_absolute_difference_as_percent_of_the_mean_size": 4.9, "mean_absolute_difference_in_changes_between_members_as_percent_of_their_mean_size": 12.5}, "CCSD(T) on a cluster against r²SCAN+rVV10": {"on_each_member's_sign": {"agree": 2, "disagree": 0}, "on_each_pair's_order": {"agree": 1, "disagree": 0}, "mean_difference": 0.11, "mean_absolute_difference_as_percent_of_the_mean_size": 7.6, "mean_absolute_difference_in_changes_between_members_as_percent_of_their_mean_size": 22.5}, "RPBE against r²SCAN+rVV10": {"on_each_member's_sign": {"agree": 2, "disagree": 0}, "on_each_pair's_order": {"agree": 1, "disagree": 0}, "mean_difference": 0.035, "mean_absolute_difference_as_percent_of_the_mean_size": 6.6, "mean_absolute_difference_in_changes_between_members_as_percent_of_their_mean_size": 23.7}}}, {"quantity": "the largest rise on the whole way from the reactants to the products, any desorption included, in eV", "methods_and_checks": ["Plane-wave PAW DFT on slabs in the DFT code, with no zero-point terms. A learned potential proposed the structures, r²SCAN+rVV10 converged them, and any other method is a single point on those. This sort of step missed our check against measurements. Against 4 measured apparent activation energies, of silanes with silica's OH and of water with Al–CH₃, with zero-point terms added, r²SCAN+rVV10 was off by 0.27 eV on average (31% of their mean size), and too low in 2. On the same structures the error was 0.26 eV (30%) in HSE06-D3(BJ), 0.28 eV (33%) in rev-vdW-DF2, 0.48 eV (56%) in RPBE. Of 5 differences over 0.3 eV between those cases, r²SCAN+rVV10 had the right sign in 3, and was off by 0.45 eV (55%) on average. One reference was measured in supercritical CO₂, and one is our slope through two measured rates. No barrier of a metal precursor, or on a nitride, was checked. As a rough test of energies, one molecule's ligand exchanges in r²SCAN+rVV10 released this share of a whole cycle's measured heat, which includes the film's condensation: 72% for Al₂O₃. RPBE has no dispersion term, so can put a state that dispersion binds, as it does a large adsorbed molecule, far too high. The methods' agreement is therefore also counted without it. A value “on a cluster” is a hybrid's on the slab, corrected to the named method on a cluster that is cut from it, and so isn't independent of that hybrid's."], "members": [{"member": "Al", "note": "Its first exchange was kept to paired silanols, and so may be at another site than that exchange's own record has. It lies at whichever site of one amorphous patch its own search chose, so a difference from another member can be that of their sites.", "r²SCAN+rVV10": 1.5, "CCSD(T) on a cluster": 1.43, "HSE06-D3(BJ)": 1.47, "rev-vdW-DF2": 1.36, "RPBE": 1.18, "ωB97M-V": 1.44}, {"member": "B", "note": "Its own record lists a doubt. Its step draws two distant sites together, and its energies may be far lower at a closer pair. Its first exchange was kept to paired silanols, and so may be at another site than that exchange's own record has. It lies at whichever site of one amorphous patch its own search chose, so a difference from another member can be that of their sites.", "r²SCAN+rVV10": 1.84, "CCSD(T) on a cluster": 2.04, "HSE06-D3(BJ)": 1.92, "rev-vdW-DF2": 1.81, "RPBE": 1.97, "ωB97M-V": 1.96}], "agreement": {"margin": 0.03, "all methods but CCSD(T) on a cluster and RPBE": {"on_each_member's_sign": {"agree": 2, "disagree": 0}, "on_each_pair's_order": {"agree": 1, "disagree": 0}}, "all methods": {"on_each_member's_sign": {"agree": 2, "disagree": 0}, "on_each_pair's_order": {"agree": 1, "disagree": 0}}, "HSE06-D3(BJ) against r²SCAN+rVV10": {"on_each_member's_sign": {"agree": 2, "disagree": 0}, "on_each_pair's_order": {"agree": 1, "disagree": 0}, "mean_difference": 0.025, "mean_absolute_difference_as_percent_of_the_mean_size": 3.3, "mean_absolute_difference_in_changes_between_members_as_percent_of_their_mean_size": 32.4}, "rev-vdW-DF2 against r²SCAN+rVV10": {"on_each_member's_sign": {"agree": 2, "disagree": 0}, "on_each_pair's_order": {"agree": 1, "disagree": 0}, "mean_difference": -0.085, "mean_absolute_difference_as_percent_of_the_mean_size": 5.1, "mean_absolute_difference_in_changes_between_members_as_percent_of_their_mean_size": 32.4}, "ωB97M-V against r²SCAN+rVV10": {"on_each_member's_sign": {"agree": 2, "disagree": 0}, "on_each_pair's_order": {"agree": 1, "disagree": 0}, "mean_difference": 0.03, "mean_absolute_difference_as_percent_of_the_mean_size": 5.4, "mean_absolute_difference_in_changes_between_members_as_percent_of_their_mean_size": 52.9}, "CCSD(T) on a cluster against r²SCAN+rVV10": {"on_each_member's_sign": {"agree": 2, "disagree": 0}, "on_each_pair's_order": {"agree": 1, "disagree": 0}, "mean_difference": 0.065, "mean_absolute_difference_as_percent_of_the_mean_size": 8.1, "mean_absolute_difference_in_changes_between_members_as_percent_of_their_mean_size": 79.4}, "RPBE against r²SCAN+rVV10": {"on_each_member's_sign": {"agree": 2, "disagree": 0}, "on_each_pair's_order": {"agree": 1, "disagree": 0}, "mean_difference": -0.095, "mean_absolute_difference_as_percent_of_the_mean_size": 13.5, "mean_absolute_difference_in_changes_between_members_as_percent_of_their_mean_size": 132.4}}}, {"quantity": "the reaction energy, in eV", "methods_and_checks": ["Plane-wave PAW DFT on slabs in the DFT code, with no zero-point terms. A learned potential proposed the structures, r²SCAN+rVV10 converged them, and any other method is a single point on those. This sort of step missed our check against measurements. Against 4 measured apparent activation energies, of silanes with silica's OH and of water with Al–CH₃, with zero-point terms added, r²SCAN+rVV10 was off by 0.27 eV on average (31% of their mean size), and too low in 2. On the same structures the error was 0.26 eV (30%) in HSE06-D3(BJ), 0.28 eV (33%) in rev-vdW-DF2, 0.48 eV (56%) in RPBE. Of 5 differences over 0.3 eV between those cases, r²SCAN+rVV10 had the right sign in 3, and was off by 0.45 eV (55%) on average. One reference was measured in supercritical CO₂, and one is our slope through two measured rates. No barrier of a metal precursor, or on a nitride, was checked. As a rough test of energies, one molecule's ligand exchanges in r²SCAN+rVV10 released this share of a whole cycle's measured heat, which includes the film's condensation: 72% for Al₂O₃. RPBE has no dispersion term, so can put a state that dispersion binds, as it does a large adsorbed molecule, far too high. The methods' agreement is therefore also counted without it. A value “on a cluster” is a hybrid's on the slab, corrected to the named method on a cluster that is cut from it, and so isn't independent of that hybrid's."], "members": [{"member": "Al", "note": "Its first exchange was kept to paired silanols, and so may be at another site than that exchange's own record has. It lies at whichever site of one amorphous patch its own search chose, so a difference from another member can be that of their sites.", "r²SCAN+rVV10": 1.41, "HSE06-D3(BJ)": 1.39, "rev-vdW-DF2": 1.27, "RPBE": 1.09, "ωB97M-V": 1.36}, {"member": "B", "note": "Its own record lists a doubt. Its step draws two distant sites together, and its energies may be far lower at a closer pair. Its first exchange was kept to paired silanols, and so may be at another site than that exchange's own record has. It lies at whichever site of one amorphous patch its own search chose, so a difference from another member can be that of their sites.", "r²SCAN+rVV10": 1.53, "CCSD(T) on a cluster": 1.48, "HSE06-D3(BJ)": 1.54, "rev-vdW-DF2": 1.46, "RPBE": 1.32, "ωB97M-V": 1.47}], "agreement": {"margin": 0.03, "all methods but RPBE and CCSD(T) on a cluster": {"on_each_member's_sign": {"agree": 2, "disagree": 0}, "on_each_pair's_order": {"agree": 1, "disagree": 0}}, "all methods": {"on_each_member's_sign": {"agree": 2, "disagree": 0}, "on_each_pair's_order": {"agree": 1, "disagree": 0}}, "HSE06-D3(BJ) against r²SCAN+rVV10": {"on_each_member's_sign": {"agree": 2, "disagree": 0}, "on_each_pair's_order": {"agree": 1, "disagree": 0}, "mean_difference": -0.005, "mean_absolute_difference_as_percent_of_the_mean_size": 1.0, "mean_absolute_difference_in_changes_between_members_as_percent_of_their_mean_size": 25.0}, "rev-vdW-DF2 against r²SCAN+rVV10": {"on_each_member's_sign": {"agree": 2, "disagree": 0}, "on_each_pair's_order": {"agree": 1, "disagree": 0}, "mean_difference": -0.105, "mean_absolute_difference_as_percent_of_the_mean_size": 7.1, "mean_absolute_difference_in_changes_between_members_as_percent_of_their_mean_size": 58.3}, "ωB97M-V against r²SCAN+rVV10": {"on_each_member's_sign": {"agree": 2, "disagree": 0}, "on_each_pair's_order": {"agree": 1, "disagree": 0}, "mean_difference": -0.055, "mean_absolute_difference_as_percent_of_the_mean_size": 3.7, "mean_absolute_difference_in_changes_between_members_as_percent_of_their_mean_size": 8.3}, "RPBE against r²SCAN+rVV10": {"on_each_member's_sign": {"agree": 2, "disagree": 0}, "on_each_pair's_order": {"agree": 1, "disagree": 0}, "mean_difference": -0.265, "mean_absolute_difference_as_percent_of_the_mean_size": 18.0, "mean_absolute_difference_in_changes_between_members_as_percent_of_their_mean_size": 91.7}}}]}